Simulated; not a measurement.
{"formula": "SiO2", "space_group": "P4_12_12", "property": "Raman spectrum", "method": {"name": "harmonic modes at Γ, from force constants, Born charges and Raman tensors by perturbation theory in r²SCAN, with Placzek's formula for a powder's areas at 532 nm and 300 K, off resonance", "program": "The DFT code, with our own scripts for the modes, their symmetries and their areas", "known_error": "In our tests on 40 insulators, half of 110 measured Raman lines were met within 1.4%, and nine in ten within 7%; the line of largest area was the one that is measured strongest in 8 of 10 crystals (whose spectra we took from memory), and no efficiency was set against a measured one."}, "notes": ["Strongest means of largest area. Widths aren't calculated, and a narrow line may stand taller.", "The remaining notes are on the crystal's structure and ground state.", "A real form can lie above another if it is made at high pressure or temperature. DFT can also misrank two forms, as r²SCAN puts rutile above anatase, and hcp Co above bcc.", "The gap in r²SCAN is typically 20 to 30% too narrow, by our tests."], "caution": "Some of these results are doubtful; see the notes after them.", "structure": {"cell": {"a": 4.984, "c": 6.926}, "sites": [["Si", "4a", 0.1982, 0.1982, 0], ["O", "8b", 0.1081, 0.7616, 0.4309]], "relaxed_in": "r²SCAN", "starting_structure": "a measured one from the Crystallography Open Database"}, "values": {"lines_allowed_by_symmetry": 21, "strongest_line_cm-1": 419, "strongest_line_percent_of_area": 43, "strongest_line_efficiency_1e-9_per_cm_per_sr": 28, "total_efficiency_1e-9_per_cm_per_sr": 64, "lines": [{"frequency_cm-1": 48, "symmetry": "B1", "area_percent_of_strongest": null, "kinetic_energy_and_motion": "O 98%"}, {"frequency_cm-1": 119, "symmetry": "B1", "area_percent_of_strongest": 19, "kinetic_energy_and_motion": "O 67%, Si 33%"}, {"frequency_cm-1": 151, "symmetry": "E", "area_percent_of_strongest": "<1", "kinetic_energy_and_motion": "O 87%"}, {"frequency_cm-1": 228, "symmetry": "A1", "area_percent_of_strongest": 96, "kinetic_energy_and_motion": "Si 51%, O 49%"}, {"frequency_cm-1": 273, "symmetry": "E", "area_percent_of_strongest": 4, "kinetic_energy_and_motion": "O 100%"}, {"frequency_cm-1": 283, "symmetry": "B2", "area_percent_of_strongest": 2, "kinetic_energy_and_motion": "O 91%"}, {"frequency_cm-1": 366, "symmetry": "A1", "area_percent_of_strongest": 1, "kinetic_energy_and_motion": "O 98%"}, {"frequency_cm-1": 378, "symmetry": "B1", "area_percent_of_strongest": "<1", "kinetic_energy_and_motion": "Si 52%, O 48%"}, {"frequency_cm-1": 382, "symmetry": "E", "area_percent_of_strongest": "<1", "kinetic_energy_and_motion": "O 78%, Si 22%"}, {"frequency_cm-1": 419, "symmetry": "A1", "area_percent_of_strongest": 100, "kinetic_energy_and_motion": "O 76%, Si 24%"}, {"frequency_cm-1": 444, "symmetry": "B2", "area_percent_of_strongest": "<1", "kinetic_energy_and_motion": "O 95%"}, {"frequency_cm-1": 470, "symmetry": "E", "area_percent_of_strongest": "<1", "kinetic_energy_and_motion": "O 71%, Si 29%"}, {"frequency_cm-1": 617, "symmetry": "E", "area_percent_of_strongest": "<1", "kinetic_energy_and_motion": "Si 62%, O 38%"}, {"frequency_cm-1": 782, "symmetry": "B1", "area_percent_of_strongest": 4, "kinetic_energy_and_motion": "Si 89%; stretches Si–O"}, {"frequency_cm-1": 786, "symmetry": "B2", "area_percent_of_strongest": "<1", "kinetic_energy_and_motion": "Si 85%"}, {"frequency_cm-1": 793, "symmetry": "E", "area_percent_of_strongest": 2, "kinetic_energy_and_motion": "Si 82%, O 18%; stretches Si–O"}, {"frequency_cm-1": 1082, "symmetry": "A1", "area_percent_of_strongest": 3, "kinetic_energy_and_motion": "O 77%, Si 23%; stretches Si–O"}, {"frequency_cm-1": 1085, "symmetry": "E", "area_percent_of_strongest": "<1", "kinetic_energy_and_motion": "O 77%, Si 23%; stretches Si–O"}, {"frequency_cm-1": 1085, "symmetry": "B1", "area_percent_of_strongest": "<1", "kinetic_energy_and_motion": "O 77%, Si 23%; stretches Si–O"}, {"frequency_cm-1": 1135, "symmetry": "B2", "area_percent_of_strongest": "<1", "kinetic_energy_and_motion": "O 100%; stretches Si–O"}, {"frequency_cm-1": 1199, "symmetry": "E", "area_percent_of_strongest": 1, "kinetic_energy_and_motion": "O 78%, Si 22%; stretches Si–O"}], "optical_modes_by_where_symmetry_allows_them": {"Raman": "4A1 + 5B1 + 4B2", "infrared": "4A2", "Raman and infrared": "8E"}, "mean_electronic_permittivity": 2.2}, "measured": ["The measured highest infrared-active phonon that isn't an LO mode is 1196 cm⁻¹, by infrared spectroscopy, on a powder (quoted by Coh and Vanderbilt, arXiv:0806.3737, 2008).", "A measured frequency includes anharmonicity, which a harmonic one leaves out, and a mode that the measurement doesn't see can lie higher.", "Measured: electronic permittivity 2.2 (along c).", "Measured: electronic permittivity 2.202 (along c)."], "ground_state": {"method": "r²SCAN", "program": "dft", "energy_above_hull_meV_per_atom": 7, "magnetic_order": "none"}, "notes_on_the_results": {"notes": ["Its lines under 50 cm⁻¹ aren't counted among the strongest, in the shares or in the efficiencies. They lie close to the laser's own line, and their areas go nearly as the inverse square of an unsure frequency. As calculated, and in percent of the strongest line above 50 cm⁻¹, the area is under 1 at 48 cm⁻¹.", "This crystal's measured lines, matched by symmetry and order, are as quoted by Coh and Vanderbilt (arXiv:0806.3737).", "The line at 228 cm⁻¹ is 96% as strong as the strongest, so a small error could make them change places.", "Polar modes are given at their transverse frequencies, with only the Raman area that is scattered within about 15 cm⁻¹ of those. Their longitudinal and oblique waves scatter at other frequencies, up to 1246 cm⁻¹, and are left out of the lines, the total and the shares.", "A separate calculation of its harmonic spectrum, by frozen waves, found no imaginary mode at its own wavevectors.", "The remaining notes are on the crystal's structure and ground state.", "The crystal lies 7 meV per atom above another structure of this formula, a measured one (COD 9005017) in space group P3_221."]}, "run_times": {"this_property": ["r²SCAN DFPT Γ-point phonons, permittivity and Born charges with their ground state (12 atoms, 64 k-points, 64-point k-mesh for the density and further k-points of its own for the field's response): 19 s on 16 vCPUs (AMD EPYC).", "r²SCAN DFPT Raman tensors and χ⁽²⁾ with their ground state (12 atoms, 48 k-points, 48-point k-mesh for the density and further k-points of its own for the field's response): 15 s on 16 vCPUs (AMD EPYC).", "Together these used 9.1 vCPU-minutes."]}}